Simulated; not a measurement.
{"material": "amorphous Hf₅₇La₄₃ oxynitride with 39% N", "nominal_atomic_percent": {"Hf": 22.86, "La": 17.24, "N": 23.36, "O": 36.54}, "how_its_cells_were_made": "The learned potential PET-MAD-S 1.6 cooled 6 melts of about 100 atoms (starting temperature 4500 K) at 98 to 99 K/ps, with its pressure corrected to DFT's, to 45% of their starting temperature, and then to 300 K in a few ps. VASP, in r²SCAN+rVV10 without spin, then relaxed each glass's atoms and volume at 0 K. Springs kept the hot anions from pairing. So fast a quench leaves more disorder than a real glass has, and the composition may really crystallise or unmix.", "cell": "Number 5 of 6. One cell's values scatter about the glass's.", "atoms_in_the_cell": {"Hf": 22, "La": 17, "N": 23, "O": 35}, "structure": {"method": "A learned potential's quench, last relaxed in r²SCAN+rVV10 by our DFT code.", "cubic_cell_side_angstrom": 11.351, "positions_angstrom": {"Hf": [[2.92, 8.66, 4.02], [8.65, 6.62, 10.46], [1.14, 10.65, 9.07], [8.86, 10.46, 3.35], [5.76, 9.28, 5.19], [7.4, 6.58, 7.48], [2.0, 3.8, 4.64], [3.91, 1.31, 9.19], [6.2, 1.06, 6.95], [0.23, 6.55, 5.19], [7.64, 4.45, 1.69], [9.41, 10.28, 11.0], [9.92, 4.82, 7.29], [2.64, 6.3, 2.13], [0.5, 10.29, 5.98], [11.23, 7.73, 8.32], [0.67, 1.92, 11.09], [3.63, 9.64, 7.76], [6.33, 1.56, 11.14], [8.31, 7.0, 4.46], [6.05, 1.54, 3.38], [9.0, 1.59, 1.34]], "La": [[3.35, 0.62, 5.26], [9.04, 2.24, 5.05], [0.56, 0.36, 2.9], [6.33, 9.53, 9.62], [3.29, 6.47, 7.13], [5.57, 4.38, 5.02], [0.81, 2.1, 7.44], [10.72, 7.92, 1.29], [6.29, 7.69, 1.64], [8.94, 1.72, 8.95], [3.14, 7.85, 10.6], [8.88, 9.89, 7.01], [5.35, 5.15, 9.99], [3.77, 10.61, 1.09], [0.97, 5.09, 10.09], [3.63, 3.03, 1.5], [11.12, 4.45, 2.25]], "N": [[9.99, 2.86, 7.11], [1.82, 1.27, 9.5], [4.15, 6.08, 0.82], [10.06, 10.51, 1.78], [8.01, 0.91, 3.06], [3.91, 10.68, 9.69], [6.63, 2.48, 5.36], [8.57, 8.42, 0.09], [10.21, 10.97, 4.8], [0.37, 5.98, 7.42], [1.8, 10.29, 4.32], [7.75, 2.89, 0.27], [6.3, 1.29, 9.04], [2.04, 6.87, 4.37], [11.0, 11.17, 7.79], [2.26, 4.42, 2.78], [5.2, 0.98, 1.52], [3.95, 8.69, 5.87], [8.6, 5.61, 5.96], [2.21, 11.01, 7.12], [1.79, 8.61, 8.5], [7.24, 8.06, 6.01], [0.09, 4.57, 4.8]], "O": [[4.88, 8.88, 3.33], [5.65, 11.31, 4.73], [8.62, 5.16, 8.79], [5.72, 10.35, 7.16], [3.13, 5.69, 9.35], [6.08, 3.54, 2.63], [4.02, 2.44, 3.92], [10.76, 6.86, 10.15], [9.01, 3.42, 2.72], [1.33, 1.88, 4.95], [7.68, 8.81, 3.49], [10.22, 7.12, 3.71], [11.05, 8.46, 6.27], [5.14, 8.94, 0.16], [10.96, 2.15, 1.67], [9.45, 5.7, 0.97], [8.16, 0.74, 6.83], [2.52, 8.49, 1.91], [5.66, 5.56, 7.33], [9.15, 7.81, 8.24], [10.16, 0.96, 10.89], [4.51, 8.04, 8.74], [1.06, 6.32, 0.95], [8.52, 10.52, 9.2], [7.0, 5.77, 0.24], [2.05, 0.9, 1.08], [4.56, 2.76, 10.58], [4.19, 1.71, 7.25], [7.75, 0.16, 0.19], [6.89, 7.11, 9.41], [1.5, 3.59, 0.34], [11.17, 3.16, 9.6], [7.16, 5.97, 3.24], [3.31, 4.46, 5.96], [11.34, 9.67, 10.52]]}}, "density": {"method": "The volume that VASP's r²SCAN+rVV10 gave after the learned potential's quench.", "known_error": "It was 4% from the measured density (root mean square) in 45 oxide glasses and dense films.", "g_per_cm3": 8.14}, "thermal_conductivity": {"method": "Calculated by the harmonic theory of Allen and Feldman, in r²SCAN+rVV10 without spin, by our plane-wave PAW DFT code. That relaxed the cell's atoms again at its volume, to 0.003 eV/Å, and found its force constants by perturbation theory, at 500 eV and Γ. They were interpolated to 4×4×4 wavevectors, with the long-ranged forces of the Born charges. A mode's diffusivity sums its couplings to the others by the heat flux, and we gave that sum's delta function a Gaussian's standard deviation of 0.95 meV, which is four spacings of the lower half of the modes. The modes have Bose–Einstein statistics, and the structure is frozen at every temperature. Anharmonicity, the long free paths of sound waves, any electrons' heat and a film's interfaces are left out.", "known_error": "It usually reads low, and it failed its check on films. For about 55 bulk oxide glasses at room temperature, it gave a median 0.8 of the measured value, and 0.65 to 1.1 for eight in ten. About a quarter of those were measured as diffusivities, which we multiplied by our own heat capacities. For 19 oxide and nitride films the median was 0.8 too, but that range was 0.5 to 1.6, and it predicted the changes between one laboratory's films no better than assuming none. In–Zn and In–Ga–Zn oxides read 0.45 to 0.75, and no oxide of Hf or Zr could be checked. Other temperatures are nearly unchecked, and the cold values can be much lower still, as Si₃N₄'s was at 100 K.", "cautions": ["Some of these results are doubtful; see the notes after them."], "at_300_k_w_per_m_k": 0.741, "along_x_y_and_z_at_300_k_w_per_m_k": [0.75, 0.688, 0.786], "by_temperature_w_per_m_k": {"100 K": 0.408, "150 K": 0.538, "200 K": 0.631, "250 K": 0.696, "300 K": 0.741, "400 K": 0.796, "500 K": 0.826, "600 K": 0.843}, "notes_on_the_results": {"cautions": ["In this cell, some interpolated modes away from Γ are imaginary, and are left out."]}}, "dielectric_response": {"method": "Perturbation theory in r²SCAN+rVV10 by our DFT code, on a shifted 2×2×2 mesh, with the ions' part from the harmonic modes at Γ. One soft mode can dominate that part in a cell.", "known_error": "These weren't themselves checked against measurements. In 356 oxide cells both constants were a median 2% above those of a method in VASP, whose static constant erred by about 25% against measured oxides. That one was 1.6 to 1.8 times too high for five of nine films with much La or Zr, and only 0.4 to 0.6 of the four highest measured constants, those of Nb₂O₅, SrTa₂O₆, LaLuO₃ and a bismuth borate.", "electronic_dielectric_constant": 5.48, "static_dielectric_constant": 25.8, "mean_born_charges_e": {"Hf": 4.48, "La": 4.2, "N": -3.26, "O": -2.72}}, "run_times": ["r²SCAN+rVV10 relaxation, perturbation theory with a field and Allen–Feldman sums in our DFT code (97 atoms): 933 s on 16 vCPUs (AMD EPYC)."]}